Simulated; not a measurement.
{"formula": "Y3NbO7", "space_group": "P-1", "property": "Seebeck coefficient against doping and temperature", "of": {"carriers": "electrons"}, "method": {"name": "Boltzmann equation at a constant relaxation time, on HSE06's bands with spin–orbit coupling, as our own script fitted them to its levels and r²SCAN's", "program": "The DFT code and BoltzTraP2 26.3.1"}, "notes": ["BoltzTraP2 interpolated the bands from 281 k-points that symmetry leaves distinct, and misses further points near the edges by about 1 meV.", "Each mass is that of one parabolic band with as many electrons and the same conductivity or Seebeck coefficient.", "While one sign of carrier conducts, the coefficient depends on how the relaxation time changes with energy, and not on its length. The second set of values has scattering in proportion to the density of states, which in doped crystals missed measurements by more, nearly always falling short, and sometimes had the wrong sign.", "Doping only moves the Fermi level in the static crystal's bands, which is crude at 10²¹ per cm³. Phonon drag and polarons are left out, and whether the crystal can be so doped or so heated isn't calculated.", "The remaining notes are on the crystal's structure and ground state.", "In a wide-gap oxide of Ti, V, Nb, Ta, Mo or W, the gap in r²SCAN is typically 0 to 15% below the measured edge of absorption, by our tests."], "caution": "Some of these results are doubtful; see the notes after them.", "structure": {"cell": {"a": 6.328, "b": 6.446, "c": 7.542, "alpha": 73.21, "beta": 89.73, "gamma": 82.41}, "sites": [["Y", "2i", 0.2639, 0.4577, 0.3912], ["Y", "2i", 0.2634, 0.4631, 0.8838], ["Y", "2i", 0.4546, 0.993, 0.2499], ["Nb", "1a", 0, 0, 0], ["Nb", "1b", 0, 0, 0.5], ["O", "2i", 0.0745, 0.6672, 0.6053], ["O", "2i", 0.0785, 0.6774, 0.0528], ["O", "2i", 0.0877, 0.9574, 0.2617], ["O", "2i", 0.2904, 0.0683, 0.5174], ["O", "2i", 0.2914, 0.0711, 0.9494], ["O", "2i", 0.4427, 0.3476, 0.1649], ["O", "2i", 0.4602, 0.3608, 0.6594]], "relaxed_in": "r²SCAN", "starting_structure": "a guess, made by putting other elements into another crystal's structure, and relaxing or resizing it with learned potentials"}, "values": {"net_doping_per_cm3": [1e+18, 1e+19, 1e+20, 1e+21], "seebeck_coefficient_microvolt_per_K": {"300 K": [-636, -438, -242, -70], "600 K": [-709, -511, -314, -130], "900 K": [-754, -556, -358, -168]}, "seebeck_coefficient_with_scattering_by_density_of_states_microvolt_per_K": {"300 K": [-610, -412, -220, -44], "600 K": [-677, -479, -282, -93], "900 K": [-717, -519, -321, -130]}, "seebeck_coefficient_by_axis_microvolt_per_K": {"best conducting": {"300 K": [-641, -443, -246, -77], "600 K": [-719, -520, -323, -141], "900 K": [-764, -566, -368, -177]}, "second": {"300 K": [-626, -427, -230, -42], "600 K": [-675, -476, -277, -74], "900 K": [-702, -503, -304, -102]}, "third": {"300 K": [-582, -385, -199, -225], "600 K": [-854, -656, -467, -289], "900 K": [-882, -683, -484, -269]}}, "conductivity_over_relaxation_time_1e18_per_ohm_m_s": {"300 K": [0.015, 0.15, 1.5, 13], "600 K": [0.014, 0.14, 1.3, 12], "900 K": [0.012, 0.12, 1.2, 11]}, "conductivity_over_relaxation_time_by_axis_1e18_per_ohm_m_s": {"best conducting": {"300 K": [0.032, 0.32, 3.2, 30], "600 K": [0.031, 0.31, 3.0, 29], "900 K": [0.029, 0.29, 2.9, 28]}, "second": {"300 K": [0.013, 0.13, 1.2, 9.1], "600 K": [0.0097, 0.097, 0.94, 6.9], "900 K": [0.0071, 0.071, 0.69, 5.2]}, "third": {"300 K": [0.00025, 0.0025, 0.021, 0.17], "600 K": [0.00032, 0.0032, 0.033, 0.53], "900 K": [0.00058, 0.0058, 0.06, 0.79]}}, "fermi_level_above_the_conduction_band_bottom_eV": {"300 K": [-0.13, -0.07, -0.01, 0.11], "600 K": [-0.31, -0.19, -0.07, 0.09], "900 K": [-0.51, -0.33, -0.15, 0.06]}, "conductivity_mass_in_electron_masses": {"300 K": [1.9, 1.9, 1.9, 2.1], "600 K": [2.1, 2.1, 2.1, 2.3], "900 K": [2.3, 2.3, 2.3, 2.5]}, "seebeck_mass_in_electron_masses": {"300 K": [3.0, 3.0, 2.9, 2.4], "600 K": [2.7, 2.7, 2.6, 2.5], "900 K": [2.5, 2.5, 2.5, 2.4]}, "highest_power_factor_over_relaxation_time_1e10_W_per_m_K2_s": {"300 K": 9.9, "600 K": 21, "900 K": 32}, "doping_at_that_power_factor_per_cm3": {"300 K": 3e+20, "600 K": 7e+20, "900 K": 1e+21}, "seebeck_coefficient_at_that_power_factor_microvolt_per_K": {"300 K": -166, "600 K": -160, "900 K": -168}, "gap_of_these_bands_eV": 4.46}, "ground_state": {"method": "r²SCAN", "program": "dft", "energy_above_hull_meV_per_atom": 7, "magnetic_order": "none"}, "notes_on_the_results": {"notes": ["The bands are r²SCAN's, corrected by a fit to HSE06's own levels at 40 k-points. Near the edges the fit misses a point that is left out of it by about 2 meV, on average.", "The bands have a gap of 4.46 eV, against a gap of 3.40 eV in r²SCAN with spin–orbit coupling.", "Within 0.3 eV of their bottom, the conduction bands have minima at the zone-boundary point k = (0.5, 0, 0) (one valley) and at Γ (one valley, 0.19 eV higher). Here k is in the reciprocal axes of the conventional cell. Valleys with a barrier of under 15 meV between them count as one.", "The values without an axis are for grains of all orientations side by side. In so low a symmetry the axes are the conductivity's principal ones, which are found anew at each doping and temperature. It can conduct under 5% as well along the third as it does at best, so the coefficient there is of little use.", "The highest power factor is sought among the dopings of 10¹⁷ to 10²¹ per cm³ that give the coefficient the carriers' own sign, and leave the Fermi level within 0.5 eV of the gap. At 900 K it is still rising at one of those limits."], "on_the_method": {"known_error": "In our only tests with gaps over 1 eV in r²SCAN, on three oxides and TiCoSb, whose gaps reach 2.2 eV, it fell short of all 14 measured coefficients, typically by a third."}}, "run_times": {"this_property": ["r²SCAN+SOC single point with band energies, 6 runs (22 atoms, 36 k-points): from 22 s (bands at 10 k-points) to 59 s (bands at 76 k-points) on 16 vCPUs (AMD EPYC), summing to 4.4 min.", "Gaussian-process model of a hybrid's correction to the bands, 3 runs: 2 to 3 s each on 4 vCPUs (Intel Xeon), summing to 8 s.", "HSE06+SOC single point with band energies, 4 runs (22 atoms, 18 k-points, light settings): from 58 s (bands at 6 k-points) to 1.8 min (bands at 9 k-points) on 32 vCPUs (AMD EPYC), summing to 5.7 min.", "BoltzTraP2, band interpolation and Boltzmann transport (22 atoms, 20 bands, 281 irreducible k-points): 5 s on 4 vCPUs (Intel Xeon).", "BoltzTraP2, band interpolation and search for valleys (22 atoms, 20 bands, 281 irreducible k-points): 2 s on 4 vCPUs (Intel Xeon).", "Together these used 4.2 vCPU-hours."]}}